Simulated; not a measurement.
{"formula": "C12H12CuN2O8", "space_group": "P-1", "property": "Bader charges", "method": {"name": "r²SCAN+rVV10, with Bader's analysis of the density", "program": "our DFT code", "known_error": "In our tests on over 100 crystals, our DFT code's and VASP's mean charges of an element differed by 0.01 e in the median, and by about 0.3 e at most, in perchlorates, where our DFT code's match a calculation with all the electrons."}, "notes": ["Sites are numbered by element in the order of the structure's list, and are given only where an element's atoms differ by 0.05 e or more.", "A Bader charge is not an oxidation state: in a salt it's usually smaller, and in an alloy it also counts how the atoms share the space.", "Our own script averages the atoms' charges, and gives any maximum of the density on a bond between two like atoms of a non-metal or metalloid to those atoms.", "The remaining notes are on the crystal's structure and ground state.", "r²SCAN binds monovalent Cu in oxides too weakly against divalent Cu and the metal, by about 0.1 eV for each Cu atom in our test against measurement. So it makes Cu₂O unstable against CuO and Cu, though the real one is stable.", "Without a U, the gap in r²SCAN+rVV10 of a compound with moments on an open d shell can be several times too narrow.", "r²SCAN+rVV10 can choose the wrong magnetic order, or give one to a crystal that really has none."], "caution": "The crystal's structure or ground state is in some doubt; see the notes after the results.", "values": {"mean_charges_e": {"N": -1.33, "H": 0.37, "Cu": 1.22, "C": 0.58, "O": -1.24}, "charges_of_unlike_sites_e": {"H1": 0.62, "H2": 0.62, "H3": 0.09, "H4": 0.14, "H5": 0.66, "H6": 0.08, "C1": 0.01, "C2": -0.01, "C3": 1.23, "C4": 0.5, "C5": 0.02, "C6": 1.74}, "mean_basin_volumes_Å3": {"N": 12.4, "H": 4.0, "Cu": 9.5, "C": 8.7, "O": 16.4}}, "structure": {"cell": {"a": 5.96, "b": 7.016, "c": 8.397, "alpha": 100.79, "beta": 91.75, "gamma": 111.92}, "sites": [["N", "2i", 0.0187, 0.1179, 0.8019], ["H", "2i", 0.1005, 0.4219, 0.1481], ["H", "2i", 0.1691, 0.6732, 0.9147], ["H", "2i", 0.1532, 0.3976, 0.4428], ["H", "2i", 0.2658, 0.8372, 0.5312], ["H", "2i", 0.399, 0.0965, 0.2007], ["H", "2i", 0.4948, 0.448, 0.6564], ["Cu", "1a", 0, 0, 0], ["C", "2i", 0.1156, 0.8088, 0.442], ["C", "2i", 0.1193, 0.3204, 0.545], ["C", "2i", 0.1605, 0.9105, 0.3106], ["C", "2i", 0.2493, 0.2442, 0.7873], ["C", "2i", 0.3075, 0.3481, 0.6614], ["C", "2i", 0.4353, 0.2617, 0.919], ["O", "2i", 0.0506, 0.6921, 0.8426], ["O", "2i", 0.3506, 0.1561, 0.0284], ["O", "2i", 0.3465, 0.6297, 0.08], ["O", "2i", 0.3861, 0.0399, 0.3014]], "relaxed_in": "r²SCAN+rVV10", "starting_structure": "a measured one from the Crystallography Open Database"}, "ground_state": {"method": "r²SCAN+rVV10", "program": "our DFT code", "energy_above_hull_meV_per_atom": 163, "magnetic_order": "ferromagnetic", "kind_of_order_is_decided_in_this_method": false}, "notes_on_the_results": {"notes": ["The remaining notes are on the crystal's structure and ground state.", "Its volume ends 7% smaller than in the measured structure from which it began. The calculation leaves out thermal and zero-point expansion.", "The magnetic order is undecided, since the lowest states are too close to rank with confidence."]}, "run_times": {"this_property": ["Our DFT code, r²SCAN+rVV10 single point with Bader charges (35 atoms, 144 k-points, spin-polarised): 80 s on 16 vCPUs (AMD EPYC)."]}}